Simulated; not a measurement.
{"formula": "CrSn3(PO4)6", "space_group": "R3", "property": "spin–orbit splittings at the band edges", "method": {"name": "r²SCAN with spin–orbit coupling", "program": "dft", "known_error": "In our tests on 11 semiconductors with no atom heavier than tellurium, r²SCAN's split-off energies were typically 5% under the measured ones (in Carrier and Wei, arXiv:cond-mat/0403409), while its gaps are usually too narrow, and its spin splittings have had only one test against measurement (Sakano et al., arXiv:1205.3005)."}, "notes": ["The bands, and so the gap, were made self-consistent with spin–orbit coupling, with no atom moved.", "Coordinates of k are in the reciprocal axes of the conventional cell."], "structure": {"cell": {"a": 8.418, "c": 22.153}, "sites": [["Cr", "3a", 0, 0, -0.0013], ["Sn", "3a", 0, 0, 0.211], ["Sn", "3a", 0, 0, 0.5], ["Sn", "3a", 0, 0, 0.7169], ["P", "9b", 0.0029, 0.2835, 0.106], ["P", "9b", 0.0131, 0.7214, 0.6067], ["O", "9b", 0.0098, 0.8088, 0.6657], ["O", "9b", 0.0003, 0.179, 0.047], ["O", "9b", 0.0088, 0.8326, 0.9506], ["O", "9b", 0.0602, 0.84, 0.2629], ["O", "9b", 0.0841, 0.8565, 0.5542], ["O", "9b", 0.1526, 0.453, 0.4323], ["O", "9b", 0.1865, 0.446, 0.8244], ["O", "9b", 0.2012, 0.4357, 0.1155]], "relaxed_in": "r²SCAN", "starting_structure": "a calculated one from the Alexandria database"}, "values": {"r²SCAN_gap_without_the_coupling_eV": 0.91, "r²SCAN_gap_with_the_coupling_eV": 0.9, "valence_top_at": "near k = (0, 0, 0.5)", "conduction_bottom_at": "near k = (0.08, 0, 1.33)", "valence_spin_splitting_meV": 7, "conduction_spin_splitting_meV": 7, "conduction_spin_splitting_coefficient_α_eV_Å": "under 0.05"}, "ground_state": {"method": "r²SCAN", "program": "dft", "energy_above_hull_meV_per_atom": 68, "magnetic_order": "none"}, "notes_on_the_results": {"notes": ["Without the coupling, the conduction edge at the zone-boundary point k = (0, 0, 1.5) has three levels within 84 meV. With it, the second pair of levels there lies 74 meV higher than the first, and the third 110 meV higher. The closest fit to one threefold level has a split-off energy of 47 meV, with the reverse of the coupling's sign in p orbitals. That doesn't count as a value, since unrelated levels can fit so small an energy by chance.", "Without the coupling, the valence edge isn't a threefold level that lies clear of the other bands, so it gets no split-off energy.", "Spins at the valence edge: the band's two branches lie 7.3 meV apart. The edge lies 0.142 Å⁻¹ from Γ, where time reversal makes them meet, and 14 meV higher than the band there. That is more than the splitting, so the edge has been moved by something else, and no linear coefficient describes it. Close to Γ the band's branches part by 2αk, with α of 0.25 eV Å along [0 0 1] and next to nothing across it, which doesn't count as the edge's.", "Spins at the conduction edge: the band's two branches lie 6.8 meV apart. The edge lies 0.086 Å⁻¹ from the zone-boundary point k = (0, 0, 1.5), where time reversal makes them meet, and under 1 meV lower than the band there. Near that point they have no splitting that is linear in k, or one with a coefficient under 0.05 eV Å. The fit gives about 0.048, which is too small to be resolved here.", "The remaining notes are on the crystal's structure and ground state.", "At its size, the gap in r²SCAN is typically 20 to 40% too narrow, by our tests, and can be under half the real one."]}, "run_times": {"this_property": ["r²SCAN+SOC single point with band energies (34 atoms, 50 k-points, with a search for the band edges over many further k-points): 94 s on 16 vCPUs (AMD EPYC)."]}}